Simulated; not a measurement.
{"formula": "Sc3Rh4Ga2", "space_group": "P-3m1", "property": "Bader charges", "method": {"name": "r²SCAN, with Bader's analysis of the density", "program": "our DFT code", "known_error": "In our tests on over 100 crystals, our DFT code's and VASP's mean charges of an element differed by 0.01 e in the median, and by about 0.3 e at most, in perchlorates, where our DFT code's match a calculation with all the electrons."}, "notes": ["Sites are numbered by element in the order of the structure's list, and are given only where an element's atoms differ by 0.05 e or more.", "A Bader charge is not an oxidation state: in a salt it's usually smaller, and in an alloy it also counts how the atoms share the space.", "Our own script averages the atoms' charges, and gives any maximum of the density on a bond between two like atoms of a non-metal or metalloid to those atoms.", "Electrons between the atoms, as in an electride, count as an atom's unless the density has a maximum there."], "values": {"mean_charges_e": {"Sc": 1.49, "Rh": -1.17, "Ga": 0.11}, "charges_of_unlike_sites_e": {"Sc1": 1.57, "Sc2": 1.45, "Rh1": -1.38, "Rh2": -0.96}, "mean_basin_volumes_Å3": {"Sc": 10.3, "Rh": 20.2, "Ga": 14.4}}, "structure": {"cell": {"a": 4.4, "c": 8.373}, "sites": [["Sc", "1a", 0, 0, 0], ["Sc", "2d", "1/3", "2/3", 0.4153], ["Rh", "2c", 0, 0, 0.3217], ["Rh", "2d", "1/3", "2/3", 0.1045], ["Ga", "2d", "1/3", "2/3", 0.7856]], "relaxed_in": "r²SCAN", "starting_structure": "a calculated one from the Alexandria database"}, "ground_state": {"method": "r²SCAN", "program": "our DFT code", "energy_above_hull_meV_per_atom": 86, "magnetic_order": "none"}, "run_times": {"this_property": ["Our DFT code, r²SCAN single point with Bader charges (9 atoms, 726 k-points): 25 s on 4 vCPUs (AMD EPYC)."]}}